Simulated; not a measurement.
{"formula": "LaRuAsN", "space_group": "P4/nmm", "property": "electric field gradients and quadrupole couplings", "method": {"name": "r²SCAN", "program": "dft", "known_error": "In our tests on 74 crystals, 83 quadrupole couplings of various elements lay typically 10% from the measured ones, and within 25% four times in five, though small ones can be far off."}, "notes": ["The gradients are for atoms at rest. Vzz is the tensor's principal value of largest size. A coupling is the size of eQVzz/h, for the isotope's tabulated quadrupole moment Q (Stone, IAEA, INDC(NDS)-0833, 2021)."], "caution": "Some of these results are doubtful; see the notes after them.", "structure": {"origin_choice": 2, "cell": {"a": 4.08, "c": 8.311}, "sites": [["La", "2c", 0.25, 0.25, 0.3395], ["Ru", "2a", 0.75, 0.25, 0], ["As", "2c", 0.25, 0.25, 0.8501], ["N", "2c", 0.25, 0.25, 0.624]], "relaxed_in": "r²SCAN", "starting_structure": "a guess, made by putting other elements into another crystal's structure, and relaxing or resizing it with learned potentials"}, "values": {"sites": {"La": {"Vzz_1e21_V_per_m2": -17.6, "asymmetry": 0.0, "isotope": "139La", "quadrupole_coupling_size_MHz": 87.5, "highest_NQR_line_MHz": 18.8}, "Ru": {"Vzz_1e21_V_per_m2": 3.61, "asymmetry": 0.0, "isotope": "101Ru", "quadrupole_coupling_size_MHz": 40.1, "highest_NQR_line_MHz": 12.0}, "As": {"Vzz_1e21_V_per_m2": 11.3, "asymmetry": 0.0, "Vzz_axis": "along c (towards a neighbouring N)", "isotope": "75As", "quadrupole_coupling_size_MHz": 85.3, "highest_NQR_line_MHz": 42.6}, "N": {"Vzz_1e21_V_per_m2": 2.31, "asymmetry": 0.0, "isotope": "14N", "quadrupole_coupling_size_MHz": 1.14, "highest_NQR_line_MHz": 0.855}}}, "ground_state": {"method": "r²SCAN", "program": "dft", "energy_above_hull_meV_per_atom": 0, "magnetic_order": "none"}, "notes_on_the_results": {"notes": ["By Löwdin's projections, As's p orbital along the axis of Vzz holds 0.89 electrons, and the two across it 1.16 each on average. These counts move charge from anions to cations, so they compare only between sites with like neighbours, and to about 0.03 electron. In our tests such counts followed large changes of a gradient, but not always those of about 10%.", "At La, Ru and N, a coarser mesh of k-points may change the gradient by up to a quarter, or by 0.04 × 10²¹ V/m² where it is small."]}, "run_times": {"this_property": ["r²SCAN single point with electric field gradients (8 atoms, 2,744 k-points): 14 s on 16 vCPUs (AMD EPYC).", "r²SCAN single point with electric field gradients (8 atoms, 1,280 k-points): 25 s on 4 vCPUs (AMD EPYC).", "r²SCAN single point (8 atoms, 576 k-points): 20 s on 4 vCPUs (AMD EPYC).", "Together these used 6.7 vCPU-minutes."]}}